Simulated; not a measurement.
{"formula": "Ba3Hf2Se7", "space_group": "I4/mmm", "property": "band gap under pressure", "method": {"name": "r²SCAN+rVV10, from cells of slightly less and more volume with the shape and atoms relaxed, at 0 K", "program": "dft", "known_error": "In our tests of r²SCAN on nine mostly stiff crystals without moments, the gap's dE/d ln V was on average 1.0 eV from the measured one and its dE/dP 7 meV per GPa, though a soft crystal's error per GPa can be many times that."}, "notes": ["The slopes leave out spin–orbit coupling, which can change them."], "caution": "The crystal's structure or ground state is in some doubt; see the notes after the results.", "structure": {"cell": {"a": 5.172, "c": 26.568}, "sites": [["Ba", "2a", 0, 0, 0], ["Ba", "4e", 0, 0, 0.1804], ["Hf", "4e", 0, 0, 0.3991], ["Se", "2b", 0, 0, 0.5], ["Se", "4e", 0, 0, 0.3008], ["Se", "8g", 0, 0.5, 0.0958]], "relaxed_in": "r²SCAN+rVV10", "starting_structure": "a calculated one from the Alexandria database"}, "values": {"gap_slope_with_pressure_meV_per_GPa": -33.9, "gap_slope_with_log_volume_eV": 1.98, "least_direct_gap_slope_with_log_volume_eV": 2.5, "hydrostatic_bulk_modulus_GPa": 58.5}, "ground_state": {"method": "r²SCAN+rVV10", "program": "dft", "energy_above_hull_meV_per_atom": 50, "band_gap_eV": 0.63, "band_gap_with_spin_orbit_eV": 0.6, "magnetic_order": "none"}, "notes_on_the_results": {"notes": ["With 2% less and more volume (steps of 0.02 in ln V), and the shape and atoms relaxed, the pressure changes by +1.22 and −1.12 GPa, which is a bulk modulus of 58.5 GPa. Each 1% of volume changes a by 0.32% and c by 0.36%.", "The r²SCAN+rVV10 gap changes by −42 meV when squeezed and by +38 meV when stretched, so dE/d ln V is 1.98 eV and dE/dP is −33.9 meV per GPa.", "The least direct gap changes by −53 meV when squeezed and by +47 meV when stretched, so its dE/d ln V is 2.50 eV and its dE/dP is −42.8 meV per GPa.", "The remaining notes are on the crystal's structure and ground state.", "At its size, the gap in r²SCAN+rVV10 is typically 20 to 40% too narrow, by our tests, and can be under half the real one."]}, "run_times": {"this_property": ["r²SCAN+rVV10 relaxation in a fixed cell, 5 runs (12 atoms, 100 k-points): from 12 s (3 steps) to 21 s (5 steps) on 16 vCPUs (AMD EPYC), summing to 79 s.", "r²SCAN+rVV10 single point with band energies, 3 runs (12 atoms, 72 k-points, bands at 21 k-points): 26 s each on 4 vCPUs (AMD EPYC), summing to 78 s.", "Together these used 26 vCPU-minutes."]}}